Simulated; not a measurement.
{"formula": "CuZrF6", "space_group": "P-1", "property": "dielectric response", "method": {"name": "r²SCAN finite displacements for the vibrations and the Born charges, by forces and Berry phases, and HSE06 perturbation theory for the electronic permittivity, at 0 K, in its magnetic order", "program": "dft", "known_error": "In our tests of this method on magnetic insulators in which HSE06 gave a value, most of them with a U, the electronic permittivity was typically 5% from the measured one (12 crystals, whose mean errors reached 10%), and the static one typically 7% (15, many measured at room temperature, whose mean errors reached 21%)."}, "notes": ["Perturbation theory here doesn't take r²SCAN with spin, so the electronic permittivity is HSE06's, on the same structure.", "The indices and the reflectance, at normal incidence, hold well below the gap and above the vibrations, and the polarisability is by Clausius and Mossotti's relation. A single permittivity is a mean over directions, and the single index and the reflectance follow from the mean electronic permittivity. The principal indices are listed lowest first, and the birefringence is their spread.", "Tensors have x along a and y in the plane of a and b, and a Born tensor is that of the atom at its site's listed position, with a row for each direction of the field. An element's sites are numbered in the structure's order.", "The listed frequencies are harmonic, at Γ and transverse, with each degenerate set given once. Stability away from Γ wasn't calculated.", "The remaining notes are on the crystal's structure and ground state.", "r²SCAN can choose the wrong magnetic order, or give one to a crystal that really has none."], "caution": "Some of these results are doubtful; see the notes after them.", "structure": {"cell": {"a": 5.218, "b": 5.287, "c": 5.51, "alpha": 62.31, "beta": 89.77, "gamma": 62.03}, "sites": [["Cu", "1a", 0, 0, 0], ["Zr", "1f", 0.5, 0, 0.5], ["F", "2i", 0.1414, 0.1042, 0.2429], ["F", "2i", 0.2386, 0.1133, 0.7523], ["F", "2i", 0.3823, 0.4767, 0.2623]], "relaxed_in": "r²SCAN", "starting_structure": "a calculated one from the Materials Project"}, "values": {"static_permittivity": 7.02, "electronic_permittivity": 2.22, "ionic_permittivity": 4.8, "refractive_index": 1.49, "principal_refractive_indices": [1.474, 1.494, 1.502], "birefringence": 0.028, "reflectance_below_the_gap": 0.039, "electronic_polarisability_Å3_per_formula_unit": 7.89, "static_permittivity_tensor": [[6.52, -0.56, 0.45], [-0.56, 7.06, 0.6], [0.45, 0.6, 7.48]], "electronic_permittivity_tensor": [[2.22, 0.02, -0.01], [0.02, 2.19, 0.02], [-0.01, 0.02, 2.25]], "born_charges_e": [{"site": "Cu", "mean": 2.37, "tensor": [[2.41, 0.31, -0.03], [-0.23, 2.19, 0.16], [-0.03, 0.16, 2.5]]}, {"site": "Zr", "mean": 4.88, "tensor": [[4.88, -0.34, -0.06], [0.43, 4.8, 0.03], [0.02, 0.04, 4.96]]}, {"site": "F1", "mean": -1.21, "tensor": [[-1.54, -0.35, -0.78], [-0.4, -0.82, -0.37], [-0.8, -0.33, -1.27]]}, {"site": "F2", "mean": -1.2, "tensor": [[-1.36, 0.52, 0.72], [0.47, -0.99, -0.46], [0.69, -0.5, -1.27]]}, {"site": "F3", "mean": -1.21, "tensor": [[-0.75, -0.15, 0.11], [-0.17, -1.69, 0.74], [0.12, 0.74, -1.2]]}], "infrared_active_frequencies_cm-1": [106, 141, 156, 168, 187, 196, 219, 334, 340, 494, 497, 512], "permittivity_that_each_adds": [0.76, 0.26, 0.25, 0.84, 0.53, 0.49, 0.19, 0.07, 0.1, 0.49, 0.45, 0.37], "other_optical_frequencies_cm-1": [85, 99, 177, 240, 246, 257, 373, 485, 638], "highest_polar_longitudinal_frequency_cm-1": 659}, "ground_state": {"method": "r²SCAN", "program": "dft", "energy_above_hull_meV_per_atom": 44, "magnetic_order": "antiferromagnetic"}, "notes_on_the_results": {"notes": ["Of the 4.80 that the ions add to the mean permittivity, 0.84 comes from the vibration at 168 cm⁻¹ (kinetic energy 59% Cu and 33% F), 0.76 from that at 106 cm⁻¹ (92% F) and 0.53 from that at 187 cm⁻¹ (63% F, 19% Cu and 18% Zr). The polar vibrations' mean frequency, weighted by what each adds and taken over inverse squares, is 173 cm⁻¹.", "The lowest optical vibration's kinetic energy is 100% F, and the highest one's 100% F.", "Where the gap without exact exchange is narrow or closed, as it is here, HSE06's electronic permittivity can be far off.", "The structure's symmetry forbids piezoelectricity.", "For comparison, the crystal was relaxed again and calculated wholly in PBEsol, with a U of 7 eV on Cu. Its volume there is 9.6% larger. That gives a mean electronic permittivity of 2.32 and a static one of 6.68, with the lowest vibration at 41 cm⁻¹. That relaxation, and any run in PBEsol with phonons or Berry phases, count in this record's times, but not in its values.", "The remaining notes are on the crystal's structure and ground state.", "The crystal's relaxation began in space group R-3 with 8 atoms in the primitive cell, and didn't keep that symmetry.", "Without a U, the gap in r²SCAN of a compound with moments on an open d shell can be several times too narrow."]}, "run_times": {"this_property": ["r²SCAN finite-difference Γ-point phonons with their ground state (16 atoms, 108 k-points, spin-polarised): 29 min on 16 vCPUs (AMD EPYC).", "r²SCAN single point with Berry-phase polarisation, 25 runs (16 atoms, 196 k-points, spin-polarised): 90 s to 2.6 min each on 16 vCPUs (AMD EPYC), summing to 54 min.", "HSE06 single point (16 atoms, 40 k-points, spin-polarised): 63 s on 16 vCPUs (AMD EPYC).", "HSE06 DFPT permittivity and Born charges with their ground state (16 atoms, 40 k-points, spin-polarised): 16 min on 32 vCPUs (AMD EPYC).", "PBEsol+U single point, 4 runs (16 atoms, spin-polarised): from 11 s (24 k-points, light settings) to 22 s (60 k-points) on 4 vCPUs (AMD EPYC), summing to 63 s.", "PBEsol+U single point (16 atoms, 168 k-points, spin-polarised): 22 s on 16 vCPUs (AMD EPYC).", "PBEsol+U search for the lowest filling of the orbitals, 2 runs (16 atoms, 12 k-points, spin-polarised, light settings): 6 to 30 s each on 4 vCPUs (AMD EPYC).", "PBEsol+U relaxation, 2 runs (16 atoms, spin-polarised): 9 s (40 k-points, 2 steps) and 18 s (60 k-points, 9 steps) on 16 vCPUs (AMD EPYC).", "PBEsol+U single point with band energies, 4 runs (16 atoms, 168 k-points, spin-polarised): from 20 s (bands at 15 k-points) to 27 s (bands at 142 k-points) on 16 vCPUs (AMD EPYC), summing to 93 s.", "PBEsol+U DFPT Γ-point phonons, permittivity and Born charges with their ground state (16 atoms, 40 k-points, spin-polarised): 9.7 min on 16 vCPUs (AMD EPYC).", "Together these used 34 vCPU-hours."]}}